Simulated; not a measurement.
{"formula": "TlIn5S7", "space_group": "P2_1/m", "property": "spin–orbit splittings at the band edges", "method": {"name": "r²SCAN with spin–orbit coupling", "program": "dft", "known_error": "In our tests on 11 semiconductors with no atom heavier than tellurium, r²SCAN's split-off energies were typically 5% under the measured ones (in Carrier and Wei, arXiv:cond-mat/0403409), while its gaps are usually too narrow, and its spin splittings have had only one test against measurement (Sakano et al., arXiv:1205.3005)."}, "notes": ["The bands, and so the gap, were made self-consistent with spin–orbit coupling, with no atom moved.", "The crystal has an inversion, which with time reversal keeps every level twofold, so no band's spins are split.", "Coordinates of k are in the reciprocal axes of the conventional cell."], "caution": "The crystal's structure or ground state is in some doubt; see the notes after the results.", "values": {"r²SCAN_gap_without_the_coupling_eV": 0.97, "r²SCAN_gap_with_the_coupling_eV": 0.95, "valence_top_at": "zone-boundary point k = (0, 0, 0.5)", "conduction_bottom_at": "zone-boundary point k = (0, 0, 0.5)", "valence_spin_splitting_meV": 0, "valence_spin_splitting_coefficient_α_eV_Å": 0, "conduction_spin_splitting_meV": 0, "conduction_spin_splitting_coefficient_α_eV_Å": 0}, "structure": {"cell": {"a": 9.16, "b": 3.91, "c": 17.581, "beta": 102.28}, "sites": [["Tl", "2e", 0.0254, 0.25, 0.2244], ["In", "2e", 0.1719, 0.25, 0.0322], ["In", "2e", 0.433, 0.25, 0.3804], ["In", "2e", 0.4742, 0.25, 0.8984], ["In", "2e", 0.6806, 0.25, 0.3123], ["In", "2e", 0.8551, 0.25, 0.5454], ["S", "2e", 0.2642, 0.25, 0.7704], ["S", "2e", 0.335, 0.25, 0.5052], ["S", "2e", 0.386, 0.25, 0.1496], ["S", "2e", 0.6695, 0.25, 0.0332], ["S", "2e", 0.7444, 0.25, 0.6707], ["S", "2e", 0.9421, 0.25, 0.4108], ["S", "2e", 0.9639, 0.25, 0.9122]], "relaxed_in": "r²SCAN", "starting_structure": "a measured one from the Crystallography Open Database"}, "ground_state": {"method": "r²SCAN", "program": "dft", "energy_above_hull_meV_per_atom": 0, "magnetic_order": "none"}, "notes_on_the_results": {"notes": ["Without the coupling, neither edge is a threefold level that lies clear of the other bands, so no split-off energy is given.", "The remaining notes are on the crystal's structure and ground state.", "Without spin–orbit coupling, a narrow gap in r²SCAN of a compound of Sb, Te, Hg or Tl can be too wide as well as too narrow."]}, "run_times": {"this_property": ["r²SCAN+SOC single point with band energies (26 atoms, 24 k-points, with a search for the band edges over many further k-points): 34 s on 16 vCPUs (AMD EPYC)."]}}